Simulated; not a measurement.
{"formula": "MgHfN2", "space_group": "R-3m", "property": "surface energy and band edges", "of": {"face": "(1 0 -1 4)", "termination": "MgHfN2, with MgHfN2 at 2.24 Å beneath it as cut"}, "method": {"name": "r²SCAN on a slab, with HSE06 for the band edges that are marked so", "program": "dft", "known_error": "In our tests on ten faces, ionisation energies were on average 0.4 eV off in HSE06 and 0.8 in r²SCAN, and up to 1.1 and 1.7 too low (MgO), and seven faces' affinities 0.3 and 0.4 eV off on average, and up to 0.9 and 1.2; the surface energy is untested."}, "notes": ["The cut breaks 10.0 Hf–N (2.20 Å) and 10.0 Mg–N (2.28 Å) bonds per nm², for the two new faces together.", "The slab is bare and stoichiometric. A learned potential (PET-OMat) chose its cut and starting positions, from which r²SCAN relaxed it, with its middle held. A reconstruction may have been missed.", "The values leave out spin–orbit coupling.", "The remaining notes are on the crystal's structure and ground state.", "The gap in r²SCAN is typically 20 to 30% too narrow, by our tests."], "structure": {"cell": {"a": 3.182, "c": 15.351}, "sites": [["Mg", "3a", 0, 0, 0], ["Hf", "3b", 0, 0, 0.5], ["N", "6c", 0, 0, 0.2456]], "relaxed_in": "r²SCAN", "starting_structure": "a calculated one from the Alexandria database", "slab": {"atoms": 40, "thickness_A": 22.4, "surface_cell": {"a": 3.18, "b": 6.3, "gamma": 90.0}}}, "values": {"surface_energy_J_per_m2": 1.36, "ionisation_energy_eV": 4.32, "electron_affinity_eV": 2.74, "ionisation_energy_hse06_eV": 4.69, "electron_affinity_hse06_eV": 2.51, "gap_at_face_eV": 1.58, "tensile_surface_stress_averaged_over_directions_N_per_m": 3.3, "outer_atoms_move_out_from_slab_middle_A": {"N": -0.02, "Hf": -0.07, "Mg": -0.04}}, "ground_state": {"method": "r²SCAN", "program": "dft", "energy_above_hull_meV_per_atom": 13, "magnetic_order": "none"}, "notes_on_the_results": {"notes": ["The remaining notes are on the crystal's structure and ground state.", "The crystal lies 13 meV per atom above another structure of this formula, one built by analogy with a form of MgZrN₂, in space group I4_1/amd."]}, "run_times": {"this_property": ["The learned potential PET-OMat, first guess at the structure, which DFT may not use (4 atoms): 10 s on 4 vCPUs (AMD EPYC).", "The learned potential PET-OMat, screening and relaxations of candidate slabs, 3 runs (at most 128 atoms): from 33 s (1 face) to 95 s (13 faces) on 16 vCPUs (AMD EPYC), summing to 2.8 min.", "r²SCAN relaxation in a fixed cell, 6 runs (cell with vacuum): from 12 s (28 atoms, 18 k-points, 4 steps) to 37 s (80 atoms, 6 k-points, 5 steps) on 16 vCPUs (AMD EPYC), summing to 2.1 min.", "r²SCAN single point, 5 runs: from 8 s (4 atoms, 308 k-points) to 29 s (28 atoms, 28 k-points, cell with vacuum) on 4 vCPUs (AMD EPYC), summing to 72 s.", "r²SCAN single point, 7 runs (cell with vacuum): from 10 s (44 atoms, 6 k-points) to 49 s (80 atoms, 12 k-points) on 16 vCPUs (AMD EPYC), summing to 2.8 min.", "r²SCAN single point with band energies, 3 runs (cell with vacuum): from 33 s (40 atoms, 28 k-points, bands at 28 k-points) to 3.9 min (80 atoms, 12 k-points, bands at 20 k-points) on 16 vCPUs, summing to 5.5 min.", "r²SCAN single point with band energies (4 atoms, 196 k-points, bands at 1 k-point): 5 s on 4 vCPUs (AMD EPYC).", "HSE06 single point with band energies (4 atoms, 196 k-points, bands at 2 k-points): 7 s on 16 vCPUs (AMD EPYC).", "HSE06 single point, 3 runs (cell with vacuum): from 27 s (28 atoms, 8 k-points) to 78 s (44 atoms, 6 k-points) on 16 vCPUs (AMD EPYC), summing to 2.8 min.", "Together these used 4.4 vCPU-hours.", "These runs were for 3 cuts of its faces together."]}}